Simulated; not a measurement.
{"formula": "SrIn2UCl8", "space_group": "Pmmm", "property": "refractive index and optical absorption", "method": {"name": "r²SCAN+rVV10 by independent particles, moved to HSE06's gap, without excitons, local fields, phonons or spin–orbit coupling", "program": "dft", "known_error": "We have no test on magnets, and in our tests on 54 other crystals with direct gaps over 1.2 eV, it missed the refractive index measured below the gap by 3% on average."}, "notes": ["Spin–orbit coupling, which is left out, splits a partly filled f shell, and may change the gap and this spectrum markedly.", "The onsets share the error of HSE06's gap. We have no test on such magnets, and in our tests on four magnetic dioxides of actinides HSE06 missed the measured gap by 0.3 eV on average.", "Coordinates of k are in the reciprocal axes of the conventional cell.", "The remaining notes are on the crystal's structure and ground state.", "A partly filled 5f shell has several states in r²SCAN, and a calculation can end in one that is up to 0.1 eV per atom above the lowest, with another gap and another ranking of the magnetic orders. In our tests against measurement, r²SCAN bound uranium's fluorides and chlorides too strongly, by 0.06 to 0.24 eV per atom, and most at its highest valences.", "The ground state's moments on uranium are the spins alone, without the orbital moments that spin–orbit coupling brings. The real moments on uranium, and their order, may be quite different, or they may vanish.", "r²SCAN puts the filled 5f levels of uranium too high and the empty ones too low, so the real gap may be much wider than r²SCAN's, as it was by 1.5 to 2 eV in our tests of three dioxides.", "With spin–orbit coupling a gap in r²SCAN+rVV10 is usually too narrow, so it needn't be nearer the real one than the gap without.", "r²SCAN+rVV10 can choose the wrong magnetic order, or give one to a crystal that really has none."], "caution": "Some of these results are doubtful; see the notes after them.", "values": {"refractive_index_at_long_wavelengths": 2.06, "electronic_permittivity": 4.24, "refractive_index_at_589_nm": 2.04, "refractive_index_at_589_nm_by_polarisation": {"along a": 1.97, "along b": 2.28, "along c": 1.86}, "birefringence_at_long_wavelengths": 0.085, "birefringence_at_589_nm": 0.423, "abbe_number": null, "onset_of_direct_absorption_at_1_per_μm_eV": 1.52, "onset_above_band_gap_eV": 0.0, "onset_of_direct_absorption_at_10_per_μm_eV": 4.36, "direct_absorption_at_589_nm_per_μm": 2.9, "efficiency_of_an_ideal_solar_cell_0.5_μm_thick_by_direct_absorption_percent": 31.1}, "structure": {"cell": {"a": 4.823, "b": 7.402, "c": 9.599}, "sites": [["Sr", "1a", 0, 0, 0], ["In", "2t", 0.5, 0.5, 0.2428], ["U", "1c", 0, 0, 0.5], ["Cl", "2o", 0.5, 0.2373, 0], ["Cl", "2p", 0.5, 0.2068, 0.5], ["Cl", "4u", 0, 0.2206, 0.2741]], "relaxed_in": "r²SCAN+rVV10", "starting_structure": "a calculated one from the Alexandria database"}, "ground_state": {"method": "r²SCAN+rVV10", "program": "dft", "energy_above_hull_meV_per_atom": 79, "magnetic_order": "ferromagnetic"}, "notes_on_the_results": {"notes": ["Every transition is moved up by 1.11 eV, which makes the least direct gap 1.52 eV, as in HSE06. That is also its band gap.", "The transition across r²SCAN+rVV10's least direct gap, at the zone-boundary point k = (0, 0.5, 0), is weak: its Kane energy 2|p|²/m is 0.10 eV, as a mean over polarisations (0.29 along a, 0.00 along b and 0.00 along c). No transition at that point up to 3.0 eV higher has a mean Kane energy of 1 eV.", "Some polarisation reaches 1 per μm at 1.52 eV, and at 1.77 eV all of them do, a spread of 0.26 eV. By axis, it is first reached at 1.52 eV along a, 1.61 eV along b and 1.77 eV along c.", "Up to 9 eV, the mean ε₂, smoothed by 0.1 eV, has 6 peaks, of which the lowest in energy and the most prominent are 1.1 at 1.9 eV, 1.2 at 2.5 eV, 4.1 at 6.4 eV and 4.1 at 7.7 eV.", "Light of 589 nm lies above the direct gap, so the index there is the real part of a complex one, which we haven't tested and which can change fast with the wavelength. The mean index doesn't rise from 656 nm to 486, where it is 2.13 and 1.98, so it has no Abbe number.", "Sunlight (AM1.5G) offers 28.5 mA/cm² above the band gap of 1.52 eV, of which a film 500 nm thick on a mirror, with no reflection at its front, absorbs 27.7. With only the radiative loss of a perfect absorber with that gap, a film's efficiency would be 31.1%. That is as uncertain as the absorption near the edge.", "The shift exceeds the gap that it corrects, so the strength of the absorption near the edge is uncertain. Where that absorption is strong, the index is uncertain too, even at long wavelengths. In a magnet one shift for all transitions is crude, and those within an ion's own shell, which colour many such crystals, are missing. With uranium, spin–orbit coupling could lower the edge by anything from almost nothing to about 1.2 eV, and no value from this spectrum is corrected for that. If p, d or f levels of uranium form a band edge, spin–orbit coupling mixes them, which can brighten a weak or forbidden transition, though not one that parity forbids, and can shrink the spread between polarisations. r²SCAN+rVV10 misplaces the f levels of uranium, so the transitions from or to them are unreliable.", "The remaining notes are on the crystal's structure and ground state.", "The crystal's relaxation moved far from the starting structure.", "The crystal's relaxation began in space group P2/m with 12 atoms in the primitive cell, and ended within 0.03 Å of the higher symmetry of space group Pmmm.", "The crystal's strongest bonds, judged by their lengths, formed layers before its relaxation, and now form a three-dimensional network."]}, "run_times": {"this_property": ["HSE06 single point with band energies, 2 runs (12 atoms, 24 k-points, bands at 5 k-points, spin-polarised): 4.0 to 4.6 min each on 16 vCPUs (Intel Xeon).", "PBEsol+U single point, 2 runs (12 atoms, 12 k-points, spin-polarised): 16 to 24 s each on 4 vCPUs (Intel Xeon).", "PBEsol+U search for the lowest filling of the orbitals (12 atoms, 12 k-points, spin-polarised, light settings): 60 s on 4 vCPUs (Intel Xeon).", "r²SCAN+rVV10 single point with independent-particle optics, 2 runs (12 atoms, 108 k-points, spin-polarised): 74 s (1 k-point for the optics, 33 empty bands) and 11 min (78 empty bands, k·p interpolation between the k-points) on 16 vCPUs (Intel Xeon).", "Together these used 5.6 vCPU-hours."]}}